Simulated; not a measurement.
{"formula": "Mn2RuAl", "space_group": "F-43m", "property": "Mössbauer parameters", "of": {"nucleus": "99Ru"}, "method": {"name": "r²SCAN", "program": "dft", "known_error": "In our tests its isomer shifts missed 11 measured ones by 0.06 mm/s on average, of a range of 1.9."}, "notes": ["The parameters are for atoms at rest. Velocities are for the γ ray of 89.4 keV. The coupling is eQVzz, for the excited level's tabulated quadrupole moment Q of +231 mb (Stone, IAEA, INDC(NDS)-0833, 2021).", "The hyperfine field rests on the calculated magnetic order, leaves out its orbital and dipolar parts, which can be as large, and isn't given as a value. In our tests on two oxides, with parallel spins, it was 0.9 and 2.9 times the measured one.", "The isomer shift is against Ru metal, from the density at the nucleus by a straight line that is fitted to the measured shifts of 11 sites. Four of those are complex ions, which we calculated in salts of our own choice. We haven't compared this nucleus's calculated couplings with measured ones.", "The gradients are those of the magnetic state, whose order, uneven filling of the orbitals or slight distortion can give a site a gradient or an asymmetry that the structure's symmetry forbids.", "The remaining notes are on the crystal's structure and ground state.", "r²SCAN can give a metal moments that are too large, or that the real one lacks, and can choose the wrong order.", "r²SCAN's large moments on Mn made several metals' volumes over 5% too large in our tests."], "caution": "The crystal's structure or ground state is in some doubt; see the notes after the results.", "values": {"sites": {"Ru": {"isomer_shift_mm_per_s": -0.22, "quadrupole_coupling_mm_per_s": 0.1, "Vzz_1e21_V_per_m2": 1.29, "asymmetry": 0, "Vzz_axis": "along ⟨111⟩ (along its bonds to Al and Mn)", "contact_hyperfine_field_T": null}}}, "structure": {"cell": {"a": 6.054}, "sites": [["Mn", "4a", 0, 0, 0], ["Mn", "4c", 0.25, 0.25, 0.25], ["Ru", "4b", 0.5, 0.5, 0.5], ["Al", "4d", 0.75, 0.75, 0.75]], "relaxed_in": "r²SCAN", "starting_structure": "a calculated one from the Alexandria database"}, "ground_state": {"method": "r²SCAN", "program": "dft", "energy_above_hull_meV_per_atom": 17, "magnetic_order": "antiferromagnetic"}, "notes_on_the_results": {"notes": ["At Ru the calculation gives a contact hyperfine field of size 4.1 T.", "By Löwdin's projections, Ru's d orbitals hold 7.64 electrons, and dxy + dx²−y² − (dxz + dyz)/2 − dz² is +0.06, with z along the axis of Vzz. These counts move charge from anions to cations, so they compare only between sites with like neighbours, and to about 0.03 electron. A positive imbalance makes Vzz more positive, but uneven p orbitals, which aren't counted, often outweigh it.", "The structure's symmetry would allow no gradient at Ru, but the magnetic order, or a distortion too slight to be shown, breaks that symmetry.", "The remaining notes are on the crystal's structure and ground state.", "In its magnetic order, a distortion strains the crystal by up to 0.4% and shifts atoms by up to 0.07 Å, which is averaged out in the structure that is given."]}, "run_times": {"this_property": ["r²SCAN single point with electric field gradients, 2 runs (8 atoms, spin-polarised): 16 s (1,728 k-points) and 53 s (4,000 k-points) on 16 vCPUs (AMD EPYC).", "r²SCAN single point (8 atoms, 864 k-points, spin-polarised): 40 s on 4 vCPUs (Intel Xeon).", "Together these used 21 vCPU-minutes."]}}